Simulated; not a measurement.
{"formula": "LaPd3", "space_group": "Pm-3m", "property": "core-level shift in X-ray photoemission", "of": {"line": "Pd 3d", "reference": "palladium, in space group 225"}, "method": {"name": "r²SCAN without spin–orbit coupling, with a core electron lifted to the Fermi level on one atom in a supercell of 32 atoms, and the valence electrons relaxed (ΔSCF). Our own script subtracts the reference crystal's result", "program": "VASP 6.6.1", "known_error": "In our tests on 43 lines of metals it missed the measured shifts by 0.3 eV on average, and Pd's and Pt's in intermetallics were about 0.6 too high."}, "notes": ["A positive shift is a higher binding energy than the reference's. The initial-state part is from the level's depth in the ground state, and the screening part is positive where the hole is screened less well than in the reference. Satellites, vibrations and surfaces are left out.", "The level's depth is from the crystal's own cell, and the screening part from two runs of the supercell with the same settings, with the hole and without. There the hole's atom is a species of its own, and the others may have softer PAW files.", "The reference was calculated at its measured structure."], "caution": "The crystal's structure or ground state is in some doubt; see the notes after the results.", "values": {"binding_energy_from_the_fermi_level_eV": 335.91, "binding_energy_shift_eV": 0.83, "initial_state_part_eV": 0.06, "screening_part_eV": 0.76, "counted_from": "the Fermi level", "reference_counted_from": "the Fermi level"}, "structure": {"cell": {"a": 4.201}, "sites": [["La", "1a", 0, 0, 0], ["Pd", "3c", 0, 0.5, 0.5]], "relaxed_in": "r²SCAN", "starting_structure": "a measured one from the Crystallography Open Database"}, "ground_state": {"method": "r²SCAN", "program": "our DFT code", "energy_above_hull_meV_per_atom": 0, "magnetic_order": "none"}, "notes_on_the_results": {"notes": ["The remaining notes are on the crystal's structure and ground state.", "Learned potentials relaxed some other structures of this formula and put them higher, and DFT didn't calculate them, so one may still be lower."]}, "run_times": {"this_property": ["VASP, r²SCAN ground state with its core levels, 2 runs: 15 s (1 atom, 24×24×24 k-mesh) and 46 s (4 atoms, 2,916 k-points) on 16 vCPUs (AMD EPYC).", "VASP, r²SCAN ΔSCF core-level binding energy from a ground state and a core-hole run, 2 runs: 4.9 min (27 atoms, 4×4×4 k-mesh) and 10 min (32 atoms, 54 k-points) on 16 vCPUs (AMD EPYC).", "Together these used 4.3 vCPU-hours.", "Its runs, timed or not, include those on its reference."]}}